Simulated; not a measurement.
{"formula": "LaMoO4F", "space_group": "C2/m", "property": "electric field gradients and quadrupole couplings", "method": {"name": "r²SCAN", "program": "dft", "known_error": "In our tests on 74 crystals, 83 quadrupole couplings of various elements lay typically 10% from the measured ones, and within 25% four times in five, though small ones can be far off."}, "notes": ["The gradients are for atoms at rest. Vzz is the tensor's principal value of largest size. A coupling is the size of eQVzz/h, for the isotope's tabulated quadrupole moment Q (Stone, IAEA, INDC(NDS)-0833, 2021). A site's number counts its element's sites in the structure's order.", "The remaining notes are on the crystal's structure and ground state.", "In a wide-gap oxide of Ti, V, Nb, Ta, Mo or W, the gap in r²SCAN is typically 0 to 15% below the measured edge of absorption, by our tests."], "caution": "Some of these results are doubtful; see the notes after them.", "structure": {"cell": {"a": 9.975, "b": 7.667, "c": 7.151, "beta": 107.74}, "sites": [["La", "4i", 0.2054, 0, 0.1101], ["Mo", "4i", 0.3501, 0, 0.7249], ["O", "4i", 0.2674, 0, 0.4719], ["O", "4i", 0.4671, 0, 0.2251], ["O", "8j", 0.2033, 0.3195, 0.157], ["F", "4i", 0.013, 0, 0.8248]], "relaxed_in": "r²SCAN", "starting_structure": "a calculated one from the Alexandria database"}, "values": {"sites": {"La": {"Vzz_1e21_V_per_m2": -8.83, "asymmetry": 0.03, "Vzz_axis": "at 22° to its shortest bond (to F)", "isotope": "139La", "quadrupole_coupling_size_MHz": 44.0, "highest_NQR_line_MHz": 9.42}, "Mo": {"Vzz_1e21_V_per_m2": 6.94, "asymmetry": 0.41, "isotope": "95Mo", "quadrupole_coupling_size_MHz": 3.69, "highest_NQR_line_MHz": 1.07}, "O1": {"Vzz_1e21_V_per_m2": -2.28, "asymmetry": 0.76, "isotope": "17O", "quadrupole_coupling_size_MHz": 1.41, "highest_NQR_line_MHz": 0.388}, "O2": {"Vzz_1e21_V_per_m2": -2.15, "asymmetry": 0.84, "isotope": "17O", "quadrupole_coupling_size_MHz": 1.33, "highest_NQR_line_MHz": 0.362}, "O3": {"Vzz_1e21_V_per_m2": -2.77, "asymmetry": 0.82, "isotope": "17O", "quadrupole_coupling_size_MHz": 1.72, "highest_NQR_line_MHz": 0.467}, "F": {"Vzz_1e21_V_per_m2": 1.87, "asymmetry": 0.91}}}, "ground_state": {"method": "r²SCAN", "program": "dft", "energy_above_hull_meV_per_atom": 29, "magnetic_order": "none"}, "notes_on_the_results": {"notes": ["Where the asymmetry is near 1, Vzz's sign and axis say little.", "The remaining notes are on the crystal's structure and ground state.", "Another structure of this formula, one built by analogy with a form of SmMoO₄F, in space group P2_1/c, lies 19 meV per atom below the crystal."]}, "run_times": {"this_property": ["r²SCAN single point with electric field gradients (14 atoms, 144 k-points): 21 s on 4 vCPUs (AMD EPYC)."]}}